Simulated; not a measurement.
{"formula": "MgRh2RuO6", "space_group": "R3", "property": "relaxed structure and formation energy", "method": {"name": "r²SCAN", "program": "dft", "known_error": "On oxides and halides in our tests, it missed measured formation enthalpies by 0.07 eV per atom and volumes by 1% on average. Its competing phases and elements may have used any of our builds. Put on one zero, their energies agreed within 0.13 meV per atom in nine of ten, but about one magnetic run in fifty ended in another state."}, "notes": ["A learned potential took the relaxation's first steps, and DFT finished it. No distortion of lower symmetry was looked for, except any that an order of spins or orbitals brings, so the crystal may be unstable against one.", "The hull is built from a list of measured and predicted phases of these elements, in the same method. Most of those were relaxed by a learned potential and then loosely by DFT, which in a few left the potential's cell as it was.", "In our tests the cohesive energies of 22 transition metals missed by 0.4 eV per atom on average, and a compound carries its elements' errors in proportion.", "A label such as Rh1 counts that element's sites, in the structure's order.", "The formation energy is relative to hcp Mg, fcc Rh, hcp Ru and O₂ molecules.", "Our list of phases has no other structure of this formula, so none was compared.", "The calculation leaves out spin–orbit coupling, which is strong on Ru, and can change or remove the moments, and with them the order and any gap.", "r²SCAN can choose the wrong magnetic order, or give one to a crystal that really has none."], "caution": "Some of these results are doubtful; see the notes after them.", "values": {"formation_energy_eV_per_atom": -1.368, "energy_above_hull_meV_per_atom": 40, "cohesive_energy_eV_per_atom": 4.96, "band_gap_eV": 0.2, "gap_is_direct": false, "least_direct_gap_eV": 0.38, "density_g_per_cm3": 6.76, "volume_Å3_per_atom": 10.49, "magnetic_order": "ferromagnetic", "kind_of_order_is_decided_in_this_method": true, "net_moment_μB_per_formula_unit": 2.0, "dimensions_of_bonding": 3, "is_polar": true, "nearest_neighbours_Å": {"Mg–O": 1.99, "Ru–O": 1.99, "Rh–O": 2.03}, "neighbours": {"Mg": "6 O (3 at 1.99 and 3 at 2.16 Å) [MgO₆ octahedron, angles 79 to 101°]", "Rh1": "6 O at 2.05 Å [RhO₆ octahedron, angles 84 to 98°]", "Rh2": "6 O (3 at 2.03 and 3 at 2.08 Å) [RhO₆ octahedron, angles 80 to 99°]", "Ru": "6 O (3 at 1.99 and 3 at 2.02 Å) [RuO₆ octahedron, angles 83 to 98°]", "O1": "1 Mg at 1.99 Å, 1 Ru at 2.02 Å and 2 Rh at 2.05 and 2.08 Å", "O2": "1 Ru at 1.99 Å, 2 Rh at 2.03 and 2.05 Å and 1 Mg at 2.16 Å"}, "shortest_distances_of_other_pairs_Å": {"Rh–Ru": 2.7, "Mg–Rh": 2.76, "Mg–Ru": 3.68, "Rh–Rh": 3.72}, "lowest_mixture_of_other_formulas": [{"formula": "RhRuO4", "space_group": "Cmmm", "share_of_atoms": 0.6, "formation_energy_eV_per_atom": -1.105, "structure_is_from": "OQMD"}, {"formula": "MgRh2O4", "space_group": "Fd-3m", "share_of_atoms": 0.233, "formation_energy_eV_per_atom": -1.496, "structure_is_from": "the Materials Project"}, {"formula": "MgO", "space_group": "Fm-3m", "share_of_atoms": 0.133, "formation_energy_eV_per_atom": -2.973, "structure_is_from": "the Materials Project"}, {"formula": "Rh", "share_of_atoms": 0.033}], "energy_above_that_mixture_meV_per_atom": 40}, "structure": {"cell": {"a": 5.099, "c": 13.978}, "sites": [["Mg", "3a", 0, 0, 0], ["Rh", "3a", 0, 0, 0.1978], ["Rh", "3a", 0, 0, 0.7021], ["Ru", "3a", 0, 0, 0.5087], ["O", "9b", 0.0007, 0.698, 0.6024], ["O", "9b", 0.0069, 0.3148, 0.1047]], "relaxed_in": "r²SCAN", "before_relaxation": {"source": "a calculated one from the Alexandria database", "space_group": "R3", "cell": {"a": 5.166, "c": 14.166}, "sites": [["Mg", "3a", 0, 0, 0], ["Rh", "3a", 0, 0, 0.1986], ["Rh", "3a", 0, 0, 0.7031], ["Ru", "3a", 0, 0, 0.5088], ["O", "9b", 0.0007, 0.698, 0.6024], ["O", "9b", 0.0088, 0.3154, 0.1048]]}}, "notes_on_the_results": {"notes": ["Through its 6 O, Mg shares a face with 1 Rh, edges with 3 Rh, and corners with 3 Rh and 6 Ru. Through its 6 O, Rh1 shares a face with 1 Mg, edges with 3 Ru, and corners with 3 Mg and 6 Rh (Rh–O–Rh 131 to 134°). Through its 6 O, Rh2 shares a face with 1 Ru, edges with 3 Mg, and corners with 6 Rh (Rh–O–Rh 131 to 134°) and 3 Ru. Through its 6 O, Ru shares a face with 1 Rh, edges with 3 Rh, and corners with 6 Mg and 3 Rh.", "A distortion to a lower symmetry strains the crystal by up to 1.1% and shifts atoms by up to 0.04 Å, which is averaged out in the structure that is given.", "The band gap is indirect, from Γ to the zone-boundary point k = (0, 0, 1.5). Both edges of the gap belong to the minority spin. The least direct gap within one spin lies at a point near k = (0.03, 0.24, 0.7). Here k is in the reciprocal axes of the conventional cell.", "Without a U, the gap in r²SCAN of a compound with moments on an open d shell can be several times too narrow."]}, "run_times": {"relaxation_and_ground_state": ["The learned potential PET-MAD, first guess at the structure, which DFT may not use (10 atoms): 11 s on 4 vCPUs (AMD EPYC).", "r²SCAN single point, 9 runs (10 atoms): from 8 s (98 k-points, spin-polarised) to 20 s (400 k-points, spin-polarised, light settings) on 4 vCPUs (AMD EPYC), summing to 2.2 min.", "r²SCAN single point, 21 runs (spin-polarised): from 11 s (10 atoms, 6×6×6 k-mesh, light settings) to 49 s (20 atoms, 200 k-points, light settings) on 16 vCPUs (AMD EPYC), summing to 7.0 min.", "r²SCAN relaxation, 4 runs (spin-polarised): from 17 s (10 atoms, 432 k-points, 6 steps) to 94 s (10 atoms, 448 k-points, 10 steps) on 16 vCPUs (AMD EPYC), summing to 3.0 min.", "r²SCAN single point, 4 runs (20 atoms, 196 k-points, spin-polarised, light settings): 13 to 18 s each on 16 vCPUs (AMD EPYC), summing to 59 s.", "r²SCAN single point with band energies, 2 runs (10 atoms, 392 k-points, spin-polarised): 24 s (bands at 44 k-points) and 39 s (bands at 655 k-points) on 16 vCPUs (AMD EPYC).", "Together these used 3.3 vCPU-hours."]}}